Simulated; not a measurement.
{"formula": "CaAgCuF6", "space_group": "P-1", "property": "Bader charges", "method": {"name": "r²SCAN+U (U = 3 eV on Cu), with Bader's analysis of the density", "program": "our DFT code", "known_error": "In our tests on over 100 crystals, our DFT code's and VASP's mean charges of an element differed by 0.01 e in the median, and by about 0.3 e at most, in perchlorates, where our DFT code's match a calculation with all the electrons."}, "notes": ["A Bader charge is not an oxidation state: in a salt it's usually smaller, and in an alloy it also counts how the atoms share the space.", "Our own script averages the atoms' charges, and gives any maximum of the density on a bond between two like atoms of a non-metal or metalloid to those atoms.", "The remaining notes are on the crystal's structure and ground state.", "r²SCAN+U can choose the wrong magnetic order, or give one to a crystal that really has none.", "Where Cu is beyond divalent, the gap and the moments can be false: r²SCAN with a U gave both to LaCuO₃, whose films are paramagnetic metals (Wang et al., arXiv:2504.07369, 2025).", "With a U, an order of the d orbitals can distort a crystal far more than it really does."], "caution": "The crystal's structure or ground state is in some doubt; see the notes after the results.", "values": {"mean_charges_e": {"Ag": 1.28, "Ca": 1.69, "Cu": 1.44, "F": -0.74}, "mean_basin_volumes_Å3": {"Ag": 16.0, "Ca": 12.0, "Cu": 9.1, "F": 14.5}}, "structure": {"cell": {"a": 5.583, "b": 5.589, "c": 9.088, "alpha": 91.83, "beta": 91.54, "gamma": 118.65}, "sites": [["Ag", "1a", 0, 0, 0], ["Ag", "1b", 0, 0, 0.5], ["Ca", "2i", 0.3255, 0.6776, 0.2493], ["Cu", "2i", 0.3369, 0.66, 0.7501], ["F", "2i", 0.0222, 0.3204, 0.8837], ["F", "2i", 0.0338, 0.6401, 0.6411], ["F", "2i", 0.323, 0.0246, 0.3829], ["F", "2i", 0.3231, 0.3547, 0.6354], ["F", "2i", 0.355, 0.9634, 0.8599], ["F", "2i", 0.3605, 0.3273, 0.1355]], "relaxed_in": "r²SCAN+U (U = 3 eV on Cu)", "starting_structure": "a calculated one from the Alexandria database"}, "ground_state": {"method": "r²SCAN+U", "program": "our DFT code", "energy_above_hull_meV_per_atom": 85, "magnetic_order": "antiferromagnetic"}, "notes_on_the_results": {"notes": ["The remaining notes are on the crystal's structure and ground state.", "The crystal's structure is within 0.1 Å of space group C2/c.", "The crystal's relaxation began in space group P-31c with 18 atoms in the primitive cell, and didn't keep that symmetry.", "The crystal has moments on Ag, which has no U, and in our tests on such compounds the gap in r²SCAN+U was typically a third of HSE06's."]}, "run_times": {"this_property": ["Our DFT code, r²SCAN+U single point with Bader charges (36 atoms, 96 k-points, spin-polarised): 4.4 min on 16 vCPUs (AMD EPYC)."]}}